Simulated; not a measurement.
{"formula": "FeSi", "space_group": "P2_13", "property": "sound speeds, the Debye temperature, and rough estimates of the thermal conductivity", "method": {"name": "Christoffel's equation for sound, starting from the crystal as relaxed in LAK", "program": "VASP 6.6.1", "in_general": "The elastic constants, from strained cells in the ground state's own method, give the speeds and the Debye temperature. Cahill's model gives the conductivity of a glass, and Slack's formula a rough one for the crystal, with no scattering calculated and the anharmonicity guessed from Poisson's ratio. In our test on 51 measured crystals, with r²SCAN's elastic constants, Slack's was typically off by a factor of 2.6, either way. The ground state's own program gives the stresses. Our own scripts fit the elastic constants to them, and apply the published formulas."}, "structure": {"cell": {"a": 4.507}, "sites": [["Fe", "4a", 0.1099, 0.1099, 0.1099], ["Si", "4a", 0.4037, 0.4037, 0.4037]], "relaxed_in": "LAK", "starting_structure": "a calculated one from the Materials Project"}, "values": {"longitudinal_sound_speed_of_a_polycrystal_in_km/s": null, "shear_sound_speed_of_a_polycrystal_in_km/s": null, "Debye_mean_of_the_sound_speeds_in_km/s": null, "highest_sound_speed_in_any_direction_in_km/s": null, "lowest_sound_speed_in_any_direction_in_km/s": null, "acoustic_impedance_of_a_polycrystal_in_MRayl": null, "Debye_temperature_from_the_elastic_constants_in_K": null, "least_lattice_thermal_conductivity_at_300_K_by_Cahill's_model_in_W/(m_K)": null, "lattice_thermal_conductivity_at_300_K_by_Slack's_formula_in_W/(m_K)": null}, "notes_on_the_results": {"notes": ["Sound, from the elastic constants by VASP's LAK: not settled. A strained cell lies 1.8 meV per atom higher than it would if its stress were linear in the strain, so the stresses give no reliable elastic constants. That can happen where a strain lets an open shell's orbitals or spins settle into another state, or where the crystal is near an instability."]}, "run_times": {"this_calculation": ["The learned potential PET-OMat, finite-difference Hessian to precondition DFT's relaxation, 9 runs (16 atoms): 12 to 15 s each on 4 vCPUs (AMD EPYC), summing to 2.0 min.", "VASP, LAK relaxation in a fixed cell for the elastic constants, 9 runs (16 atoms, 864 k-points, spin-polarised): from 68 min (3 steps) to 5.0 h (5 steps) on 32 vCPUs, summing to 28 h.", "Together these used 905 vCPU-hours."]}}